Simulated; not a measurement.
{"formula": "CaCu6O8", "space_group": "Fm-3m", "property": "Bader charges", "method": {"name": "r²SCAN, with Bader's analysis of the density", "program": "our DFT code", "known_error": "In our tests on over 100 crystals, our DFT code's and VASP's mean charges of an element differed by 0.01 e in the median, and by about 0.3 e at most, in perchlorates, where our DFT code's match a calculation with all the electrons."}, "notes": ["A Bader charge is not an oxidation state: in a salt it's usually smaller, and in an alloy it also counts how the atoms share the space.", "Our own script averages the atoms' charges, and gives any maximum of the density on a bond between two like atoms of a non-metal or metalloid to those atoms.", "Electrons between the atoms, as in an electride, count as an atom's unless the density has a maximum there.", "The remaining notes are on the crystal's structure and ground state.", "Without a U, r²SCAN can turn an insulating oxide or halide with moments into a metal.", "r²SCAN can give a metal moments that are too large, or that the real one lacks, and can choose the wrong order."], "caution": "The crystal's structure or ground state is in some doubt; see the notes after the results.", "values": {"mean_charges_e": {"Ca": 1.58, "Cu": 1.15, "O": -1.06}, "mean_basin_volumes_Å3": {"Ca": 10.0, "Cu": 13.9, "O": 11.8}}, "structure": {"cell": {"a": 9.156}, "sites": [["Ca", "4a", 0, 0, 0], ["Cu", "24d", 0, 0.25, 0.25], ["O", "32f", 0.1458, 0.1458, 0.1458]], "relaxed_in": "r²SCAN", "starting_structure": "a calculated one from the Materials Project"}, "ground_state": {"method": "r²SCAN", "program": "our DFT code", "energy_above_hull_meV_per_atom": 78, "magnetic_order": "ferrimagnetic", "kind_of_order_is_decided_in_this_method": false}, "notes_on_the_results": {"notes": ["The basins leave out 2% of the cell, where the density is under 0.001 electrons per bohr³.", "The remaining notes are on the crystal's structure and ground state.", "The magnetic order is undecided, since the lowest states are too close to rank with confidence.", "In its magnetic order, a distortion strains the crystal by up to 0.5% and shifts atoms by up to 0.03 Å, which is averaged out in the structure that is given."]}, "run_times": {"this_property": ["Our DFT code, r²SCAN single point with Bader charges (15 atoms, 8×8×8 k-mesh, spin-polarised): 72 s on 16 vCPUs (AMD EPYC)."]}}